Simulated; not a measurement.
{"material": "amorphous Si₉₀Zr₁₀ oxynitride with 20% N", "nominal_atomic_percent": {"N": 12.9, "O": 51.61, "Si": 31.94, "Zr": 3.55}, "how_its_cells_were_made": "The learned potential PET-MAD-S 1.6 cooled 6 melts of about 100 atoms (starting temperature 3800 to 4300 K) at 84 to 95 K/ps, with its pressure corrected to DFT's, to 45% of their starting temperature, and then to 300 K in a few ps. VASP, in r²SCAN+rVV10 without spin, then relaxed each glass's atoms and volume at 0 K. Springs kept the hot anions from pairing. So fast a quench leaves more disorder than a real glass has, and the composition may really crystallise or unmix.", "cell": "Number 1 of 6. One cell's values scatter about the glass's.", "atoms_in_the_cell": {"N": 12, "O": 50, "Si": 31, "Zr": 3}, "structure": {"method": "A learned potential's quench, last relaxed in r²SCAN+rVV10 by our DFT code.", "cubic_cell_side_angstrom": 11.245, "positions_angstrom": {"N": [[10.02, 5.4, 7.23], [1.72, 5.38, 10.86], [7.51, 6.46, 4.79], [2.72, 2.92, 9.38], [6.54, 9.25, 7.01], [0.43, 3.56, 8.7], [8.73, 9.15, 4.95], [1.42, 0.95, 7.63], [6.46, 11.02, 9.39], [10.33, 6.97, 4.82], [2.74, 1.36, 0.83], [9.19, 4.26, 4.8]], "O": [[7.27, 5.25, 10.41], [5.31, 2.27, 4.87], [8.95, 0.43, 2.64], [7.3, 9.54, 1.58], [2.58, 8.98, 3.42], [0.75, 3.21, 0.9], [7.89, 1.97, 5.2], [0.13, 7.47, 10.45], [4.31, 7.91, 1.71], [9.09, 6.79, 9.36], [5.66, 3.99, 0.76], [0.66, 1.33, 10.34], [4.83, 6.21, 10.96], [6.75, 7.08, 1.2], [3.75, 4.48, 4.77], [3.73, 10.44, 10.03], [1.85, 5.11, 2.46], [2.86, 5.18, 8.39], [9.78, 5.47, 0.11], [6.14, 0.76, 6.85], [9.84, 2.72, 6.87], [6.55, 1.89, 1.99], [1.81, 9.86, 5.8], [9.09, 8.11, 0.3], [2.69, 9.92, 1.04], [2.71, 7.93, 10.12], [10.9, 10.11, 6.84], [5.19, 4.16, 9.36], [1.67, 9.59, 8.43], [8.78, 7.56, 2.73], [0.13, 0.97, 1.81], [7.1, 4.28, 2.94], [4.41, 3.39, 7.07], [6.3, 4.55, 5.55], [8.39, 10.74, 7.31], [2.25, 7.29, 5.24], [7.4, 6.03, 7.54], [5.56, 8.7, 10.7], [4.13, 8.73, 8.07], [5.11, 11.05, 0.64], [4.3, 9.07, 5.46], [9.05, 8.05, 7.22], [5.2, 6.89, 6.45], [6.4, 11.22, 4.28], [0.57, 4.7, 5.31], [1.75, 7.54, 1.29], [11.06, 10.49, 3.74], [9.1, 3.79, 9.3], [10.41, 1.78, 4.32], [8.27, 3.41, 0.67]], "Si": [[1.76, 4.39, 9.35], [7.98, 8.11, 1.46], [5.35, 7.51, 0.52], [1.14, 10.64, 7.27], [5.07, 8.51, 6.78], [1.48, 4.56, 1.04], [8.78, 7.55, 4.34], [7.66, 4.8, 4.33], [5.48, 10.3, 10.42], [9.39, 2.59, 5.3], [6.81, 10.85, 7.81], [9.86, 6.99, 10.72], [2.78, 8.82, 5.02], [6.91, 3.36, 1.58], [8.2, 9.3, 6.56], [8.65, 4.44, 10.71], [3.02, 9.18, 9.14], [3.87, 3.82, 8.52], [1.31, 1.95, 8.92], [6.57, 6.13, 6.18], [8.92, 6.57, 7.81], [10.48, 0.63, 3.11], [2.85, 8.59, 1.88], [5.73, 4.9, 10.67], [6.46, 1.19, 5.33], [4.85, 3.61, 5.56], [3.46, 11.22, 0.48], [1.61, 7.12, 10.96], [1.11, 1.58, 0.65], [10.35, 5.42, 5.51], [10.15, 3.84, 8.03]], "Zr": [[2.1, 5.48, 4.45], [7.08, 0.06, 2.44], [10.87, 9.16, 5.15]]}}, "density": {"method": "The volume that VASP's r²SCAN+rVV10 gave after the learned potential's quench.", "known_error": "It was 4% from the measured density (root mean square) in 45 oxide glasses and dense films.", "g_per_cm3": 2.47}, "thermal_conductivity": {"method": "Calculated by the harmonic theory of Allen and Feldman, in r²SCAN+rVV10 without spin, by our plane-wave PAW DFT code. That relaxed the cell's atoms again at its volume, to 0.003 eV/Å, and found its force constants by perturbation theory, at 500 eV and Γ. They were interpolated to 4×4×4 wavevectors, with the long-ranged forces of the Born charges. A mode's diffusivity sums its couplings to the others by the heat flux, and we gave that sum's delta function a Gaussian's standard deviation of 1.6 meV, which is four spacings of the lower half of the modes. The modes have Bose–Einstein statistics, and the structure is frozen at every temperature. Anharmonicity, the long free paths of sound waves, any electrons' heat and a film's interfaces are left out.", "known_error": "It usually reads low, and it failed its check on films. For about 55 bulk oxide glasses at room temperature, it gave a median 0.8 of the measured value, and 0.65 to 1.1 for eight in ten. About a quarter of those were measured as diffusivities, which we multiplied by our own heat capacities. For 19 oxide and nitride films the median was 0.8 too, but that range was 0.5 to 1.6, and it predicted the changes between one laboratory's films no better than assuming none. In–Zn and In–Ga–Zn oxides read 0.45 to 0.75, and no oxide of Hf or Zr could be checked. Other temperatures are nearly unchecked, and the cold values can be much lower still, as Si₃N₄'s was at 100 K.", "cautions": ["Some of these results are doubtful; see the notes after them."], "at_300_k_w_per_m_k": 0.812, "along_x_y_and_z_at_300_k_w_per_m_k": [0.773, 0.72, 0.944], "by_temperature_w_per_m_k": {"100 K": 0.417, "150 K": 0.571, "200 K": 0.677, "250 K": 0.754, "300 K": 0.812, "400 K": 0.893, "500 K": 0.945, "600 K": 0.979}, "notes_on_the_results": {"cautions": ["In this cell, some interpolated modes away from Γ are imaginary, and are left out."]}}, "dielectric_response": {"method": "Perturbation theory in r²SCAN+rVV10 by our DFT code, on a shifted 2×2×2 mesh, with the ions' part from the harmonic modes at Γ. One soft mode can dominate that part in a cell.", "known_error": "These weren't themselves checked against measurements. In 356 oxide cells both constants were a median 2% above those of a method in VASP, whose static constant erred by about 25% against measured oxides. That one was 1.6 to 1.8 times too high for five of nine films with much La or Zr, and only 0.4 to 0.6 of the four highest measured constants, those of Nb₂O₅, SrTa₂O₆, LaLuO₃ and a bismuth borate.", "electronic_dielectric_constant": 2.53, "static_dielectric_constant": 5.07, "mean_born_charges_e": {"N": -2.0, "O": -1.76, "Si": 3.21, "Zr": 4.22}}, "run_times": ["r²SCAN+rVV10 relaxation, perturbation theory with a field and Allen–Feldman sums in our DFT code (96 atoms): 454 s on 16 vCPUs (AMD EPYC)."]}